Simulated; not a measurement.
{"material": "amorphous Hf₄₆Zr₂₉Ba₂₅ oxide", "nominal_atomic_percent": {"Ba": 9.09, "Hf": 16.73, "O": 63.64, "Zr": 10.55}, "how_its_cells_were_made": "The learned potential PET-MAD-S 1.6 cooled 6 melts of about 100 atoms (starting temperature 4500 K) at 99 K/ps, with its pressure corrected to DFT's, to 45% of their starting temperature, and then to 300 K in a few ps. VASP, in r²SCAN+rVV10 without spin, then relaxed each glass's atoms and volume at 0 K. Springs kept the hot anions from pairing. So fast a quench leaves more disorder than a real glass has, and the composition may really crystallise or unmix.", "cell": "Number 3 of 6. One cell's values scatter about the glass's.", "atoms_in_the_cell": {"Ba": 9, "Hf": 16, "O": 63, "Zr": 11}, "structure": {"method": "A learned potential's quench, last relaxed in r²SCAN+rVV10 by our DFT code.", "cubic_cell_side_angstrom": 11.411, "positions_angstrom": {"Ba": [[9.01, 7.01, 11.27], [11.12, 1.34, 5.57], [9.6, 4.74, 7.49], [5.83, 6.45, 2.21], [2.11, 4.75, 4.0], [8.39, 9.4, 4.15], [3.61, 0.4, 6.18], [6.9, 3.33, 10.81], [3.14, 1.2, 9.93]], "Hf": [[8.32, 1.51, 3.29], [7.46, 0.97, 6.83], [0.47, 7.16, 9.14], [6.35, 6.32, 8.84], [3.03, 8.54, 0.33], [0.04, 9.87, 0.49], [2.43, 11.13, 2.32], [5.21, 3.25, 7.06], [8.45, 0.1, 0.28], [2.0, 4.35, 7.47], [10.12, 1.42, 9.18], [4.87, 6.47, 5.71], [4.31, 9.08, 3.99], [6.23, 10.0, 9.89], [0.49, 4.13, 10.93], [6.29, 9.29, 6.88]], "O": [[9.92, 7.44, 8.68], [6.26, 1.58, 2.93], [10.61, 3.31, 9.62], [2.2, 9.64, 3.79], [4.56, 8.99, 10.41], [5.92, 5.26, 4.54], [0.93, 3.51, 6.11], [9.21, 1.96, 7.48], [3.21, 5.48, 6.39], [5.05, 7.53, 7.59], [10.52, 0.26, 11.29], [10.07, 10.85, 8.2], [6.23, 10.97, 5.85], [0.52, 5.71, 7.82], [7.97, 5.02, 1.15], [0.32, 11.16, 2.16], [7.38, 10.71, 8.24], [3.41, 2.88, 7.88], [8.64, 0.57, 5.04], [4.36, 3.85, 2.62], [7.94, 5.32, 9.31], [2.6, 10.42, 8.83], [3.74, 6.78, 0.88], [6.05, 9.32, 2.88], [6.29, 11.29, 0.06], [7.88, 3.51, 3.56], [10.94, 8.99, 4.41], [10.87, 3.8, 1.21], [1.16, 8.21, 1.28], [8.34, 1.3, 10.13], [8.23, 8.74, 6.74], [4.26, 2.89, 5.29], [8.35, 9.77, 10.58], [1.15, 7.04, 4.34], [2.12, 4.59, 0.94], [1.05, 10.69, 6.28], [5.9, 5.12, 7.27], [7.04, 8.21, 9.16], [10.3, 2.35, 3.35], [3.49, 9.06, 6.05], [4.99, 10.13, 8.23], [5.93, 8.19, 5.2], [4.2, 3.4, 11.19], [2.06, 4.5, 9.62], [11.34, 6.06, 10.74], [10.06, 8.87, 1.56], [2.53, 7.38, 9.85], [0.06, 9.18, 9.95], [7.87, 11.15, 2.24], [4.19, 11.21, 3.7], [3.88, 9.53, 1.84], [5.35, 5.69, 10.34], [3.9, 0.86, 1.28], [0.69, 1.0, 8.7], [6.04, 1.82, 8.14], [1.79, 1.78, 2.73], [3.94, 7.07, 3.98], [2.02, 10.46, 0.33], [10.07, 6.14, 2.88], [1.37, 8.39, 7.59], [6.74, 2.56, 5.79], [8.97, 1.88, 1.32], [1.28, 2.22, 0.16]], "Zr": [[3.44, 8.68, 8.35], [3.14, 2.79, 1.43], [0.7, 10.46, 8.25], [9.32, 4.34, 2.37], [8.97, 9.21, 8.56], [5.63, 11.18, 2.12], [11.25, 1.68, 1.57], [3.42, 5.31, 10.92], [1.35, 8.78, 5.42], [5.77, 3.29, 4.01], [11.33, 7.74, 2.88]]}}, "density": {"method": "The volume that VASP's r²SCAN+rVV10 gave after the learned potential's quench.", "known_error": "It was 4% from the measured density (root mean square) in 45 oxide glasses and dense films.", "g_per_cm3": 6.82}, "thermal_conductivity": {"method": "Calculated by the harmonic theory of Allen and Feldman, in r²SCAN+rVV10 without spin, by our plane-wave PAW DFT code. That relaxed the cell's atoms again at its volume, to 0.003 eV/Å, and found its force constants by perturbation theory, at 500 eV and Γ. They were interpolated to 4×4×4 wavevectors, with the long-ranged forces of the Born charges. A mode's diffusivity sums its couplings to the others by the heat flux, and we gave that sum's delta function a Gaussian's standard deviation of 1 meV, which is four spacings of the lower half of the modes. The modes have Bose–Einstein statistics, and the structure is frozen at every temperature. Anharmonicity, the long free paths of sound waves, any electrons' heat and a film's interfaces are left out.", "known_error": "It usually reads low, and it failed its check on films. For about 55 bulk oxide glasses at room temperature, it gave a median 0.8 of the measured value, and 0.65 to 1.1 for eight in ten. About a quarter of those were measured as diffusivities, which we multiplied by our own heat capacities. For 19 oxide and nitride films the median was 0.8 too, but that range was 0.5 to 1.6, and it predicted the changes between one laboratory's films no better than assuming none. In–Zn and In–Ga–Zn oxides read 0.45 to 0.75, and no oxide of Hf or Zr could be checked. Other temperatures are nearly unchecked, and the cold values can be much lower still, as Si₃N₄'s was at 100 K.", "at_300_k_w_per_m_k": 0.658, "along_x_y_and_z_at_300_k_w_per_m_k": [0.684, 0.666, 0.623], "by_temperature_w_per_m_k": {"100 K": 0.351, "150 K": 0.469, "200 K": 0.555, "250 K": 0.615, "300 K": 0.658, "400 K": 0.71, "500 K": 0.738, "600 K": 0.755}}, "dielectric_response": {"method": "Perturbation theory in r²SCAN+rVV10 by our DFT code, on a shifted 2×2×2 mesh, with the ions' part from the harmonic modes at Γ. One soft mode can dominate that part in a cell.", "known_error": "These weren't themselves checked against measurements. In 356 oxide cells both constants were a median 2% above those of a method in VASP, whose static constant erred by about 25% against measured oxides. That one was 1.6 to 1.8 times too high for five of nine films with much La or Zr, and only 0.4 to 0.6 of the four highest measured constants, those of Nb₂O₅, SrTa₂O₆, LaLuO₃ and a bismuth borate.", "electronic_dielectric_constant": 3.94, "static_dielectric_constant": 17.0, "mean_born_charges_e": {"Ba": 2.79, "Hf": 4.68, "O": -2.44, "Zr": 4.88}}, "run_times": ["r²SCAN+rVV10 relaxation, perturbation theory with a field and Allen–Feldman sums in our DFT code (99 atoms): 785 s on 16 vCPUs (AMD EPYC)."]}